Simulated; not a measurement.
{"formula": "Na6FeF8", "space_group": "Immm", "property": "orbital make-up of the electronic states", "method": {"name": "r²SCAN+U (U = 2.5 eV on Fe), with Löwdin's projections of the states", "program": "our DFT code", "known_error": "In our tests on eleven compounds of Cr to Ni, VASP's U, which acts on other orbitals than our DFT code's, gave the d states 1 to 9 points more of the valence edge, in one made the lowest empty state another band's, and moved the d states' centre up by up to 0.4 eV and the anion's p down by up to 0.6 in the five where those were compared, while another choice of orbitals often changes a share by 10 to 60% of itself."}, "notes": ["Our DFT code projects the states on free atoms' orbitals, made orthogonal by Löwdin's method, and our own script averages over energy, so counts and shares are approximate.", "A shell's centre is the mean energy of the middle 80% of its filled states, over all its element's atoms, and its marks are the means around their 10% and 90% points. Its count includes its share of the bonds, so a formally empty shell has one too.", "What a shell has below the lowest energy that is counted, as in the 2s bands of N, O and F, is left out, so its count can be short.", "Energies are from the valence-band top, and states are counted down to −12 eV. A shell may have gaps between its marks, so its centre is a mean and needn't be a level. Weight in a distant band can pull a mark far out, and the centre too.", "The U lowers the filled states of the shell that it acts on and raises the empty ones, so these figures depend on its size.", "The shares of the highest filled and the lowest empty state are means over any states that are degenerate with them. Those within 0.3 eV can differ, since a flatter band nearby can outweigh that state.", "The remaining notes are on the crystal's structure and ground state.", "In our tests on five chlorides and bromides, the gap in r²SCAN with a U was up to 1.5 eV too narrow. We have tested no fluoride, whose gap may be several eV too narrow.", "r²SCAN+U can choose the wrong magnetic order, or give one to a crystal that really has none.", "With a U, an order of the d orbitals can distort a crystal far more than it really does."], "caution": "Some of these results are doubtful; see the notes after them.", "values": {"filled_shells": {"Fe 3d": {"electrons_per_atom": 6.2, "centre_eV": -3.39, "lower_mark_eV": -6.3, "upper_mark_eV": -0.3}, "F 2p": {"electrons_per_atom": 5.8, "centre_eV": -4.81, "lower_mark_eV": -5.9, "upper_mark_eV": -4.1}}, "shares_within_0.3_eV_of_the_valence_band_top_percent": {"Fe 3d": 92, "F 2p": 8}, "shares_within_0.3_eV_of_the_conduction_band_bottom_percent": {"Fe 3d": 8, "F 2p": 2, "the rest": 90}, "shares_of_the_highest_filled_state_percent": {"Fe 3d": 92, "F 2p": 8}, "shares_of_the_lowest_empty_state_percent": {"F 2p": 1, "the rest": 99}, "other_spins_edge_below_the_valence_band_top_eV": 1.69, "other_spins_edge_above_the_conduction_band_bottom_eV": 0.15, "top_and_bottom_have_opposite_spins": true}, "structure": {"cell": {"a": 6.467, "b": 6.53, "c": 9.21}, "sites": [["Na", "2a", 0, 0, 0], ["Na", "2c", 0.5, 0.5, 0], ["Na", "8k", 0.25, 0.25, 0.25], ["Fe", "2b", 0, 0.5, 0.5], ["F", "4i", 0, 0, 0.2493], ["F", "4j", 0.5, 0, 0.2282], ["F", "8n", 0.2778, 0.2259, 0]], "relaxed_in": "r²SCAN+U (U = 2.5 eV on Fe)", "starting_structure": "a calculated one, made by putting other elements into a structure from the Materials Project or the Crystallography Open Database and relaxing it with the learned potential PET-OMat"}, "ground_state": {"method": "r²SCAN+U", "program": "our DFT code", "energy_above_hull_meV_per_atom": 11, "magnetic_order": "ferromagnetic", "kind_of_order_is_decided_in_this_method": false}, "notes_on_the_results": {"notes": ["The rest of the states lies in shells that aren't named, such as most elements' outer s, or in no orbital, as between the atoms. At the conduction-band bottom it is so large that the named shells are a poor description. Most metals' empty p shells aren't projected on, so their neighbours' counts and shares take in part of that weight.", "The remaining notes are on the crystal's structure and ground state.", "The crystal's structure is within 0.1 Å of space group Fm-3m.", "The crystal's relaxation began in space group Fm-3m with 15 atoms in the primitive cell, and didn't keep that symmetry.", "The magnetic order is undecided, since the lowest states are too close to rank with confidence.", "The gap depends on the order: in r²SCAN+U and on the same k-points, another state, with opposed spins and no net moment, has a gap that is 0.09 eV wider.", "The electrons with a U may settle in several states, and this is the lowest that a search found in this cell."]}, "run_times": {"this_property": ["Our DFT code, r²SCAN+U single point with density of states (15 atoms, 5×5×5 k-mesh, 11×11×11 k-mesh for the density of states, spin-polarised): 25 s on 16 vCPUs (AMD EPYC)."]}}